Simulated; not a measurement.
{"formula": "TiPd12In3", "space_group": "P4/mmm", "property": "plasma frequency and Fermi velocity", "method": {"name": "r²SCAN", "program": "The DFT code and BoltzTraP2 26.3.1", "known_error": "In our tests on 28 metals, its plasma frequencies missed the measured ones by 13% in the median and were mostly too high, most of all in the magnets Fe and FeSn, at 1.7 and 2.6 times the measured."}, "notes": ["BoltzTraP2 interpolated the bands from 225 irreducible k-points. The sums over the Fermi surface are at 300 K, without spin–orbit coupling. The plasma frequency is Drude's, unscreened. All electrons are taken to have one mean free path λ, which isn't calculated. Correlations that make electrons heavier are left out."], "values": {"plasma_frequency_eV": 3.39, "rms_fermi_velocity_1e5_m_per_s": 3.33, "resistivity_times_mean_free_path_1e-16_ohm_m2": 16.8, "lowest_plasma_frequency_eV": 1.99, "highest_plasma_frequency_eV": 3.9, "resistivity_times_mean_free_path_along_best_axis_1e-16_ohm_m2": 13.5, "resistivity_times_mean_free_path_along_worst_axis_1e-16_ohm_m2": 33.0}, "structure": {"cell": {"a": 3.964, "c": 15.968}, "sites": [["Ti", "1a", 0, 0, 0], ["Pd", "1c", 0.5, 0.5, 0], ["Pd", "1d", 0.5, 0.5, 0.5], ["Pd", "2h", 0.5, 0.5, 0.2442], ["Pd", "4i", 0, 0.5, 0.1171], ["Pd", "4i", 0, 0.5, 0.3727], ["In", "1b", 0, 0, 0.5], ["In", "2g", 0, 0, 0.2478]], "relaxed_in": "r²SCAN", "starting_structure": "a calculated one from the Alexandria database"}, "ground_state": {"method": "r²SCAN", "program": "dft", "energy_above_hull_meV_per_atom": 16, "magnetic_order": "none"}, "notes_on_the_results": {"notes": ["The plasma frequency is 3.90 eV in the ab plane and 1.99 along c, with a root mean square of 3.39. On their own k-mesh, these sums have 0.62 states per eV and atom at the Fermi level.", "The resistivity times λ is 13.5 × 10⁻¹⁶ Ω m² in the ab plane and 33.0 along c, with a harmonic mean of 16.8."]}, "run_times": {"this_property": ["r²SCAN single point with band energies, 5 runs (16 atoms, 196 k-points): from 12 s (bands at 44 k-points) to 42 s (bands at 320 k-points) on 16 vCPUs (AMD EPYC), summing to 2.1 min.", "BoltzTraP2, band interpolation and Boltzmann transport, 3 runs (16 atoms): from 4 s (12 bands, 44 irreducible k-points) to 4 s (12 bands, 225 irreducible k-points) on 4 vCPUs (AMD EPYC), summing to 12 s.", "Together these used 35 vCPU-minutes."]}}